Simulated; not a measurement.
{"formula": "C10H12Nd2O14", "space_group": "P-1", "property": "large polarons", "method": {"name": "r²SCAN+rVV10, by Fröhlich's model and Feynman's solution of it, from the band masses, the Born charges and the vibrations at Γ, with the response to a field in r²SCAN", "program": "our DFT code", "known_error": "In our tests on six simple semiconductors and halides, the electrons' coupling lay within 20% of the value that follows from measurements in five (listed by Devreese, arXiv:cond-mat/0004497) and was half of it in CuCl (whose measured phonon we took from memory), and holes, edges of d or f bands and compounds of Pb, Bi or Po weren't tested; none of those tests used our PAW files with 4f in the core."}, "notes": ["With 4f held in the core, the band edges are those of the other electrons, and the real crystal may have a 4f level between them.", "Masses are in electron masses, at the polar phonons' energy from each band edge, and α is the Fröhlich coupling. The model leaves out short-range forces, which can trap a carrier whatever its α.", "Here k is in the reciprocal vectors of the cell that is given.", "The remaining notes are on the crystal's structure and ground state.", "Nd is calculated as trivalent, with its 4f electrons held in the core, so their moment and levels are left out. Its PAW file is pslibrary's, regenerated with an added f projector that was set by agreement with VASP.", "The gap in r²SCAN+rVV10 is usually too narrow, but the 4f levels that are left out, above all Pr's and Tb's, can really lie inside a wide gap, and make the real one narrower still."], "caution": "Some of these results are doubtful; see the notes after them.", "values": {"electron_frohlich_coupling": null, "electron_polaron_binding_meV": null, "electron_polaron_mass_m_e": null, "hole_frohlich_coupling": 7.83, "hole_polaron_binding_meV": null, "hole_polaron_mass_m_e": null, "mean_longitudinal_polar_phonon_meV": 51}, "structure": {"cell": {"a": 6.852, "b": 7.363, "c": 7.971, "alpha": 102.09, "beta": 104.39, "gamma": 100.54}, "sites": [["Nd", "2i", 0.0382, 0.1006, 0.282], ["H", "2i", 0.2017, 0.4784, 0.0433], ["H", "2i", 0.3302, 0.6504, 0.9571], ["H", "2i", 0.3817, 0.1438, 0.1047], ["H", "2i", 0.4439, 0.6679, 0.3595], ["H", "2i", 0.4501, 0.4671, 0.782], ["H", "2i", 0.5278, 0.2181, 0.302], ["C", "2i", 0.1187, 0.5384, 0.5225], ["C", "2i", 0.152, 0.7535, 0.1219], ["C", "2i", 0.2918, 0.6271, 0.0769], ["C", "2i", 0.3427, 0.1735, 0.7431], ["C", "2i", 0.484, 0.6577, 0.2345], ["O", "2i", 0.0564, 0.8248, 1.0023], ["O", "2i", 0.1308, 0.789, 0.2759], ["O", "2i", 0.1981, 0.6996, 0.6362], ["O", "2i", 0.2062, 0.0999, 0.5904], ["O", "2i", 0.2135, 0.4356, 0.4457], ["O", "2i", 0.3231, 0.1079, 0.8737], ["O", "2i", 0.3816, 0.1627, 0.23]], "relaxed_in": "r²SCAN+rVV10", "starting_structure": "a measured one from the Crystallography Open Database"}, "ground_state": {"method": "r²SCAN+rVV10", "program": "our DFT code", "energy_above_hull_meV_per_atom": 89, "magnetic_order_without_4f_moments": "none"}, "notes_on_the_results": {"notes": ["ε∞ is 2.71 and ε₀ is 5.07, and 1/ε∞ − 1/ε₀, as a mean over directions, is 0.170. The longitudinal polar modes that screen most lie between 20 and 198 meV. One mean stands for them only roughly.", "Electrons, at the zone-boundary point k = (0.5, 0, 0): the conductivity mass is 16, and α uses ⟨√m⟩² = 23. Summed over the polar modes, α is 14.46, and with a mean phonon of 52 meV the length √(ħ/2mω) is 1.8 Å. The polaron is bound by 1290 meV, and its mass is 29000. With the band's anisotropy, the coupling is taken to add to the polaron's mass as α = 18.01 would in a round band. By direction and band, the masses run from about 7.0 to 170 or more, so one mass stands for them only roughly. The polaron's binding and mass are unsure, since so strongly coupled a carrier may well trap itself and hop, which a large polaron's model doesn't describe. None of these numbers for the electrons counts as a value, since in r²SCAN+rVV10 another valley at a point near k = (−0.5, 0.5, 0.5), or a flat stretch of the band, lies within 0.05 eV of their edge, and the model leaves that out.", "Holes, at the zone-boundary point k = (0.5, 0, −0.5): the conductivity mass is 4.6, and α uses ⟨√m⟩² = 6.4. Summed over the polar modes, α is 7.83, and with a mean phonon of 51 meV the length √(ħ/2mω) is 3.4 Å. The polaron is bound by 482 meV, and its mass is 980. With the band's anisotropy, the coupling is taken to add to the polaron's mass as α = 11.33 would in a round band. By direction and band, the masses run from about 2.1 to 77 or more, so one mass stands for them only roughly. The polaron's binding and mass count as no value, since so strongly coupled a carrier may well trap itself and hop, which a large polaron's model doesn't describe. Another valley at the zone-boundary point k = (0, 0.5, 0), 0.11 eV further from the gap, is left out."]}, "run_times": {"this_property": ["Our DFT code, r²SCAN+rVV10 finite-difference Γ-point phonons with their ground state (38 atoms, 36 k-points): 1.8 h on 16 vCPUs (Intel Xeon).", "Our DFT code, r²SCAN DFPT permittivity and Born charges with their ground state (38 atoms, 36 k-points): 4.2 min on 16 vCPUs (Intel Xeon).", "Our DFT code, r²SCAN+rVV10 single point with band energies, 7 runs (38 atoms, 36 k-points): from 8 s (bands at 22 k-points) to 34 s (bands at 189 k-points) on 16 vCPUs (Intel Xeon), summing to 2.0 min.", "Together these used 30 vCPU-hours."]}}